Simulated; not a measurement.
{"formula": "LaZrZn4", "space_group": "P6/mmm", "property": "magnetic moments under pressure", "method": {"name": "r²SCAN, from cells of slightly less and more volume with the shape and atoms relaxed, at 0 K", "program": "dft", "known_error": "In our tests of r²SCAN on three strongly magnetic metals, the net moment's fall with pressure was within 12% of the measured one in two of them, but three times too small in YFe₂, and in 29 crystals whose d ln m/d ln V was 1 or more, another meta-GGA found no magnetic order in half, and typically differed by a factor of two in the rest."}, "caution": "The crystal's structure or ground state is in some doubt; see the notes after the results.", "values": {"log_moment_slope_with_log_volume": 1.22, "hydrostatic_bulk_modulus_GPa": 80.5}, "structure": {"cell": {"a": 4.352, "c": 7.372}, "sites": [["La", "1a", 0, 0, 0], ["Zr", "1b", 0, 0, 0.5], ["Zn", "4h", "1/3", "2/3", 0.3049]], "relaxed_in": "r²SCAN", "starting_structure": "a calculated one from the Alexandria database"}, "ground_state": {"method": "r²SCAN", "program": "dft", "energy_above_hull_meV_per_atom": 6, "magnetic_order": "antiferromagnetic", "kind_of_order_is_decided_in_this_method": false}, "notes_on_the_results": {"notes": ["With 2% less and more volume (steps of 0.02 in ln V), and the shape and atoms relaxed, in the same magnetic order, the pressure changes by +1.68 and −1.54 GPa, which is a bulk modulus of 80.5 GPa. Each 1% of volume changes a by 0.28% and c by 0.43%.", "The integral of the spin density's size, which is 0.13 μB per atom, changes by −2.44% when squeezed and by +2.44% when stretched, so d ln m/d ln V is 1.22.", "The remaining notes are on the crystal's structure and ground state.", "The magnetic order is undecided, since the lowest states are too close to rank with confidence. DFT often gives a metal weak moments that the real one lacks, so this one's may not be real."]}, "run_times": {"this_property": ["r²SCAN relaxation in a fixed cell, 5 runs (12 atoms, 576 k-points, spin-polarised): from 15 s (1 step) to 43 s (3 steps) on 16 vCPUs (AMD EPYC), summing to 2.2 min."]}}